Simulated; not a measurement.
{"formula": "Ca3Mg4Ga4", "space_group": "Immm", "property": "orbital make-up of the electronic states", "method": {"name": "r²SCAN, with Löwdin's projections of the states", "program": "our DFT code", "known_error": "In our tests on 61 crystals, our DFT code and VASP agreed within 0.05 eV on a centre and 1 point on a share nine times in ten, but another choice of orbitals often changes a share by 10 to 60% of itself, and typically moves a centre by 0.1 eV, or by 0.3 for an early metal's d and 0.7 for a metal's p."}, "notes": ["Our DFT code projects the states on free atoms' orbitals, made orthogonal by Löwdin's method, and our own script averages over energy, so counts and shares are approximate.", "A shell's centre is the mean energy of the middle 80% of its filled states, over all its element's atoms, and its marks are the means around their 10% and 90% points. Its count includes its share of the bonds, so a formally empty shell has one too.", "Energies are from the Fermi level, and states are counted down to −17 eV. A shell may have gaps between its marks, so its centre is a mean and needn't be a level. Weight in a distant band can pull a mark far out, and the centre too.", "Densities of states are of both spins, and are converged to about 5%, except beside narrow peaks and in dips. Those at the Fermi level are averaged over about 0.1 eV, so beside a steep edge they take in its tail.", "The rest of the states lies in shells that aren't named, such as most elements' outer s, or in no orbital, as between the atoms. Most metals' empty p shells aren't projected on, so their neighbours' counts and shares take in part of that weight.", "The empty d shell of Ca is projected on for the shares, and not for the counts.", "The d shell of Ca is wide enough to take in part of the neighbours' states, so its weight at the Fermi level can be too high."], "structure": {"cell": {"a": 4.505, "b": 7.638, "c": 15.042}, "sites": [["Ca", "2a", 0, 0, 0], ["Ca", "4j", 0.5, 0, 0.3787], ["Mg", "8l", 0, 0.3059, 0.3276], ["Ga", "4h", 0, 0.1706, 0.5], ["Ga", "4i", 0, 0, 0.2198]], "relaxed_in": "r²SCAN", "starting_structure": "a calculated one from the Alexandria database"}, "values": {"filled_shells": {"Ga 4s": {"electrons_per_atom": 1.6, "centre_eV": -6.02, "lower_mark_eV": -7.5, "upper_mark_eV": -2.5}, "Ga 4p": {"electrons_per_atom": 3.4, "centre_eV": -1.6, "lower_mark_eV": -3.9, "upper_mark_eV": -0.3}}, "states_at_the_fermi_level_per_eV_per_atom": 0.56, "mean_states_per_eV_per_atom_in_ranges_from_the_fermi_level": {"−1.5 to 0 eV": 0.56, "−0.3 to 0 eV": 0.61, "0 to 0.3 eV": 0.46, "0 to 1.5 eV": 0.3}, "shares_at_the_fermi_level_percent": {"Ga 4p": 63, "Ca 3d": 26, "Ga 4s": 1, "the rest": 9}, "states_at_the_fermi_level_per_eV_per_atom_of_its_element": {"Ca 3d": 0.54, "Ga 4s": 0.019, "Ga 4p": 0.97}}, "ground_state": {"method": "r²SCAN", "program": "our DFT code", "energy_above_hull_meV_per_atom": 18, "magnetic_order": "none"}, "notes_on_the_results": {"notes": ["Within 1.5 eV of the Fermi level the density of states, per eV and atom and averaged over about 0.1 eV, is highest (0.69) at −0.65 eV. It stays above half of that from −1.73 to +0.42 eV, which reaches beyond those 1.5 eV. Within 1.5 eV of the Fermi level it is lowest (0.19) at +1.00 eV."]}, "run_times": {"this_property": ["Our DFT code, r²SCAN single point with density of states, 2 runs (11 atoms, 8×8×8 k-mesh, 15×15×15 k-mesh for the density of states): 68 to 69 s each on 16 vCPUs (AMD EPYC).", "Of these, the runs added for the analysis of the shells (methods run: r²SCAN) used 18 vCPU-minutes.", "Of these, the runs added for the analysis of the Fermi level (methods run: r²SCAN) used 18 vCPU-minutes.", "A calculation may also rest on runs that weren't added for it."]}}